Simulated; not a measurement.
{"formula": "Ca2Ir2Si2B", "space_group": "C2/m", "property": "electric field gradients and quadrupole couplings", "method": {"name": "r²SCAN", "program": "dft", "known_error": "These runs use's own PAW data, which differ from the ground state's."}, "notes": ["The gradients are for atoms at rest. Vzz is the tensor's principal value of largest size. A coupling is the size of eQVzz/h, for the isotope's tabulated quadrupole moment Q (Stone, IAEA, INDC(NDS)-0833, 2021).", "Spin–orbit coupling is left out, which can move the gradients at and beside Ir. In our tests it moved some heavy elements' by next to nothing, and Bi's in Bi₂Se₃ by over half."], "caution": "Some of these results are doubtful; see the notes after them.", "structure": {"cell": {"a": 11.144, "b": 4.167, "c": 7.121, "beta": 131.45}, "sites": [["Ca", "4i", 0.4309, 0, 0.696], ["Ir", "4i", 0.2093, 0, 0.1004], ["Si", "4i", 0.1513, 0, 0.711], ["B", "2a", 0, 0, 0]], "relaxed_in": "r²SCAN", "starting_structure": "a guess, made by putting other elements into a known structure and scaling its cell"}, "values": {"sites": {"Ca": {"Vzz_1e21_V_per_m2": -0.77, "asymmetry": 0.57, "isotope": "43Ca", "quadrupole_coupling_size_MHz": 0.764, "highest_NQR_line_MHz": 0.158}, "Ir": {"Vzz_1e21_V_per_m2": 6.3, "asymmetry": 0.95, "Vzz_axis": "along c", "isotope": "191Ir", "quadrupole_coupling_size_MHz": 124, "highest_NQR_line_MHz": 70.8}, "Si": {"Vzz_1e21_V_per_m2": 3.46, "asymmetry": 0.77}, "B": {"Vzz_1e21_V_per_m2": -2.48, "asymmetry": 0.3, "isotope": "11B", "quadrupole_coupling_size_MHz": 2.43, "highest_NQR_line_MHz": 1.23}}}, "ground_state": {"method": "r²SCAN", "program": "dft", "energy_above_hull_meV_per_atom": 0, "magnetic_order": "none"}, "notes_on_the_results": {"notes": ["By Löwdin's projections in the DFT code, Ir's d orbitals hold 7.99 electrons, and dxy + dx²−y² − (dxz + dyz)/2 − dz² is +0.02, with z along the axis of Vzz. These counts move charge from anions to cations, so they compare only between sites with like neighbours, and to about 0.03 electron. A positive imbalance makes Vzz more positive, but uneven p orbitals, which aren't counted, often outweigh it.", "The gradient at Ir is less sure than the known error says.", "At Ca, Si and B, a coarser mesh of k-points may change the gradient by up to a quarter, or by 0.04 × 10²¹ V/m² where it is small.", "Where the asymmetry is near 1, Vzz's sign and axis say little.", "The remaining notes are on the crystal's structure and ground state.", "The crystal's relaxation moved far from the starting structure."]}, "run_times": {"this_property": ["r²SCAN single point with electric field gradients (7 atoms, 3,200 k-points): 3.0 min on 4 vCPUs (Intel Xeon).", "r²SCAN single point with electric field gradients on a coarser k-mesh as a check (7 atoms, 1,512 k-points): 58 s on 4 vCPUs (Intel Xeon).", "r²SCAN single point (7 atoms, 720 k-points): 9 s on 16 vCPUs (AMD EPYC).", "Together these used 18 vCPU-minutes."]}}